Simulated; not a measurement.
{"formula": "NaNbO3", "space_group": "P4/mbm", "property": "spin–orbit splittings at the band edges", "method": {"name": "r²SCAN with spin–orbit coupling", "program": "dft", "known_error": "In our tests on 11 semiconductors with no atom heavier than tellurium, r²SCAN's split-off energies were typically 5% under the measured ones (in Carrier and Wei, arXiv:cond-mat/0403409), while its gaps are usually too narrow, and its spin splittings have had only one test against measurement (Sakano et al., arXiv:1205.3005)."}, "notes": ["The bands, and so the gap, were made self-consistent with spin–orbit coupling, with no atom moved.", "The crystal has an inversion, which with time reversal keeps every level twofold, so no band's spins are split.", "The remaining notes are on the crystal's structure and ground state.", "A real form can lie above another if it is made at high pressure or temperature. DFT can also misrank two forms, as r²SCAN puts rutile above anatase, and hcp Co above bcc.", "The gap in r²SCAN is typically 20 to 30% too narrow, by our tests."], "caution": "Some of these results are doubtful; see the notes after them.", "values": {"r²SCAN_gap_without_the_coupling_eV": 2.11, "r²SCAN_gap_with_the_coupling_eV": 2.07, "valence_top_at": "Z", "conduction_bottom_at": "Γ", "valence_spin_splitting_meV": 0, "valence_spin_splitting_coefficient_α_eV_Å": 0, "conduction_spin_splitting_meV": 0, "conduction_spin_splitting_coefficient_α_eV_Å": 0}, "measured": ["Measured on NaNbO3 (Pbcm): band gap 3.4 eV (photoconductivity).", "Measured on NaNbO3 (Pbcm): band gap 3.48 eV."], "structure": {"cell": {"a": 5.478, "c": 3.961}, "sites": [["Na", "2c", 0, 0.5, 0.5], ["Nb", "2a", 0, 0, 0], ["O", "2b", 0, 0, 0.5], ["O", "4g", 0.1966, 0.6966, 0]], "relaxed_in": "r²SCAN", "starting_structure": "a measured one from the Crystallography Open Database"}, "ground_state": {"method": "r²SCAN", "program": "dft", "energy_above_hull_meV_per_atom": 15, "magnetic_order": "none"}, "notes_on_the_results": {"notes": ["Without the coupling, the conduction edge at Γ has three levels within 251 meV. With it, the second pair of levels there lies 67 meV higher than the first, and the third 304 meV higher. The closest fit to one threefold level has a split-off energy of 119 meV, with the reverse of the coupling's sign in p orbitals. That doesn't count as a value, since unrelated levels can fit an energy so far under their spread by chance.", "Without the coupling, the valence edge isn't a threefold level that lies clear of the other bands, so it gets no split-off energy.", "The remaining notes are on the crystal's structure and ground state.", "The crystal lies 15 meV per atom above another structure of this formula, a measured one (COD 9013407) in space group R3c."]}, "run_times": {"this_property": ["r²SCAN+SOC single point with band energies (10 atoms, 72 k-points, with a search for the band edges over many further k-points): 6 s on 16 vCPUs (AMD EPYC)."]}}